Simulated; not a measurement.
{"formula": "K3TiBr6", "space_group": "P2_1/c", "property": "refractive index and optical absorption", "method": {"name": "r²SCAN+U+rVV10 by independent particles, moved to HSE06's gap, without excitons, local fields, phonons or spin–orbit coupling", "program": "dft", "known_error": "We have no test on magnets, and in our tests on 54 other crystals with direct gaps over 1.2 eV, it missed the refractive index measured below the gap by 3% on average."}, "notes": ["In a magnet one shift for all transitions is crude, and those within an ion's own shell, which colour many such crystals, are missing.", "The onsets share the error of HSE06's gap. In our tests on 44 magnetic insulators of 3d metals, HSE06 missed the measured gap, mostly an edge of absorption, by 0.7 eV on average, and was usually too wide.", "Coordinates of k are in the reciprocal axes of the conventional cell.", "The remaining notes are on the crystal's structure and ground state.", "In our tests on five chlorides and bromides, the gap in r²SCAN with a U was up to 1.5 eV too narrow.", "r²SCAN+U+rVV10 can choose the wrong magnetic order, or give one to a crystal that really has none.", "A U can give moments to a compound with one d electron that really has none, as it does the metal SrVO₃, and VO₂, whose ions really pair."], "caution": "Some of these results are doubtful; see the notes after them.", "values": {"refractive_index_at_long_wavelengths": 1.77, "electronic_permittivity": 3.13, "refractive_index_at_589_nm": 1.82, "refractive_index_at_589_nm_by_polarisation": {"along b": 1.81, "at 4° from a": 1.81, "nearly perpendicular to the ab plane": 1.83}, "birefringence_at_long_wavelengths": 0.015, "birefringence_at_589_nm": 0.019, "abbe_number": 19, "onset_of_direct_absorption_at_1_per_μm_eV": 2.77, "onset_above_band_gap_eV": 0.05, "onset_of_direct_absorption_at_10_per_μm_eV": 4.06, "direct_absorption_at_589_nm_per_μm": 0, "efficiency_of_an_ideal_solar_cell_0.5_μm_thick_by_direct_absorption_percent": 1.9}, "structure": {"cell": {"a": 7.353, "b": 8.111, "c": 13.082, "beta": 124.06}, "sites": [["K", "2a", 0, 0, 0], ["K", "4e", 0.2957, 0.0929, 0.7566], ["Ti", "2d", 0.5, 0, 0.5], ["Br", "4e", 0.1569, 0.0349, 0.2778], ["Br", "4e", 0.2599, 0.662, 0.0547], ["Br", "4e", 0.4081, 0.2189, 0.0622]], "relaxed_in": "r²SCAN+U+rVV10 (U = 1.4 eV on Ti)", "starting_structure": "a calculated one from the Alexandria database"}, "ground_state": {"method": "r²SCAN+U+rVV10", "program": "dft", "energy_above_hull_meV_per_atom": 0, "magnetic_order": "ferromagnetic", "kind_of_order_is_decided_in_this_method": false}, "notes_on_the_results": {"notes": ["Every transition is moved up by 0.94 eV, which makes the least direct gap 2.77 eV, as in HSE06. The band gap in HSE06 is 2.72 eV, and without phonons nothing is absorbed between the two.", "The transition across r²SCAN+U+rVV10's least direct gap, at the zone-boundary point k = (0.5, 0.5, 0), is weak: its Kane energy 2|p|²/m is 0.03 eV, as a mean over polarisations. Several states lie at each end, and the Kane energy is summed over those at one end. The first transition at that point whose mean Kane energy is 1 eV or more lies 2.26 eV higher.", "Some polarisation reaches 1 per μm at 2.77 eV, but from 2.90 to 3.80 eV none does, and only at 3.87 eV do they all. The first polarisation lies along c and the last at 11° from a, 65° apart. In between, the strongest absorption falls back to 0.00 per μm, at 3.16 eV.", "Up to 10 eV, the mean ε₂, smoothed by 0.1 eV, has peaks of 1.6 at 4.7 eV, 1.6 at 5.2 eV, 2.1 at 5.9 eV and 3.0 at 7.4 eV.", "Sunlight (AM1.5G) offers 3.8 mA/cm² above the band gap of 2.72 eV, of which a film 500 nm thick on a mirror, with no reflection at its front, absorbs 0.9. With only the radiative loss of a perfect absorber with that gap, a film's efficiency would be 1.9%.", "A weaker band lies below the main absorption, and the onset at 1 per μm may be either's.", "The remaining notes are on the crystal's structure and ground state.", "The magnetic order is undecided, since the lowest states are too close to rank with confidence. The spins lie 7.4 Å or more apart and hardly couple, so they would be paramagnetic at all but the lowest temperatures.", "The gap depends on the order: in r²SCAN+U+rVV10 and on the same k-points, another state, with opposed spins and no net moment, has a gap that is 0.06 eV wider."]}, "run_times": {"this_property": ["HSE06 single point with band energies (20 atoms, 12 k-points, bands at 7 k-points, spin-polarised): 83 s on 32 vCPUs (Intel Xeon).", "r²SCAN+U+rVV10 single point with independent-particle optics (20 atoms, 72 k-points, 36-point k-mesh for the optics, 204 bands, k·p interpolation between the k-points, spin-polarised): 2.1 min on 16 vCPUs (Intel Xeon).", "r²SCAN+U+rVV10 single point with independent-particle optics (20 atoms, 72 k-points, 1 k-point for the optics, 49 empty bands, spin-polarised): 2.0 min on 16 vCPUs (Intel Xeon).", "Together these used 1.8 vCPU-hours."]}}